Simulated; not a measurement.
{"formula": "Pd3Pt", "space_group": "Cmmm", "property": "magnetic ground state among collinear orders", "method": {"name": "r²SCAN", "program": "dft", "known_error": "On metals with no moment on V to Ni or in an f shell in our tests, it told rightly whether a magnet has a net moment or is an antiferromagnet in 4 of 7, gave moments to 7 of 18 that have no magnetic order, and made weak magnets' moments several times too large. Its competing phases and elements may have used one too. Put on one zero, their energies agreed within 0.13 meV per atom in nine of ten, but about one magnetic run in fifty ended in another state."}, "notes": ["The moments are spins alone, and a site's is that within a sphere whose radius is about 0.4 of its atom's shortest bond.", "A label such as Pd1 counts that element's sites, in the structure's order.", "The values with spin–orbit coupling rest on a further run, with no atom moved and the spins started along c. All the others leave it out.", "The magnetic orders were compared without spin–orbit coupling, which is strong on Pt, and can change which is lowest."], "caution": "Some of these results are doubtful; see the notes after them.", "values": {"magnetic_order": "ferromagnetic", "kind_of_order_is_decided_in_this_method": true, "net_moment_μB_per_formula_unit": 1.6, "magnetisation_T": 0.31, "site_moments_μB": {"Pd1": 0.42, "Pd2": 0.41, "Pt": 0.42}, "spin_polarisation_at_fermi_level_percent": -51, "with_spin_orbit": {"sizes_of_spin_moments_μB": {"Pd": 0.33, "Pt": 0.32}, "net_spin_moment_μB_per_formula_unit": 1.26}, "without_it_on_the_same_k_points": {"sizes_of_spin_moments_μB": {"Pd": 0.43, "Pt": 0.45}, "net_spin_moment_μB_per_formula_unit": 1.68}, "list_of_orders": [{"order": "parallel spins", "energy_meV_per_magnetic_atom": 0}, {"order": "no moments", "energy_meV_per_magnetic_atom": 11.1}]}, "structure": {"cell": {"a": 5.54, "b": 7.861, "c": 2.76}, "sites": [["Pd", "2a", 0, 0, 0], ["Pd", "4f", 0.25, 0.25, 0.5], ["Pt", "2b", 0.5, 0, 0]], "relaxed_in": "r²SCAN", "starting_structure": "a calculated one, made by putting other elements into a structure from the Materials Project or the Crystallography Open Database and relaxing it with the learned potential PET-OMat"}, "ground_state": {"method": "r²SCAN", "program": "dft", "energy_above_hull_meV_per_atom": 0}, "notes_on_the_results": {"notes": ["By their coarse meshes of k-points, the list's energies can be several meV off.", "The polarisation is averaged over about 0.1 eV, and is negative since it favours the minority spin.", "DFT often gives a metal weak moments that the real one lacks, so this one's may not be real.", "This is the lowest state found from 19 collinear starts. The list's distances and energies, per Pd or Pt atom, are from rougher runs with fewer k-points, on the structure relaxed from parallel spins. With the two compared states relaxed and with the full k-points, the best other state lies 5.4 meV per Pd or Pt atom higher."]}}